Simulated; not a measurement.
{"formula": "VO3", "space_group": "C2/m", "property": "a calculation that gave no result", "of": {"calculation": "the spins' linear response", "settings": {"transition": "Néel", "functional": "r2SCAN"}}, "method": {"name": "the spins' linear response, for the crystal as relaxed in r²SCAN+rVV10", "program": "dft"}, "notes": ["The remaining notes are on the crystal's structure and ground state.", "Where the moments lie on non-metals, the gap in r²SCAN+rVV10 can be far narrower than a hybrid functional's.", "r²SCAN+rVV10 can choose the wrong magnetic order, or give one to a crystal that really has none."], "caution": "The crystal's structure or ground state is in some doubt; see the notes after the results.", "structure": {"cell": {"a": 11.618, "b": 3.589, "c": 10.482, "beta": 94.06}, "sites": [["V", "4i", 0.0749, 0, 0.1484], ["V", "4i", 0.2162, 0, 0.8493], ["O", "4i", 0.0724, 0, 0.2969], ["O", "4i", 0.0745, 0, 0.9097], ["O", "4i", 0.1952, 0, 0.7011], ["O", "4i", 0.2466, 0, 0.1102], ["O", "4i", 0.388, 0, 0.8821], ["O", "4i", 0.4518, 0, 0.4748]], "relaxed_in": "r²SCAN+rVV10", "starting_structure": "a calculated one from the Alexandria database"}, "ground_state": {"method": "r²SCAN+rVV10", "program": "dft", "energy_above_hull_meV_per_atom": 43, "magnetic_order": "antiferromagnetic"}, "notes_on_the_results": {"notes": ["The calculation in r²SCAN gave no ordering temperature. The response couldn't be completed, as happens where a moment dies on the finer mesh or the state is unstable, so there are no values.", "The remaining notes are on the crystal's structure and ground state.", "Learned potentials relaxed some other structures of this formula and put them higher, and DFT didn't calculate them, so one may still be lower."]}, "run_times": {"this_calculation": ["r²SCAN single point (32 atoms, 40 k-points, spin-polarised, light settings): 14 s on 16 vCPUs (AMD EPYC).", "r²SCAN single point with exchange couplings, stopped by an error (32 atoms, 80 k-points, spin-polarised): 5.1 min on 32 vCPUs (AMD EPYC).", "Together these used 2.8 vCPU-hours."]}}